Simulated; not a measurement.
{"formula": "GaF3", "space_group": "R-3c", "property": "relaxed structure and ground state", "method": {"name": "revPBE+D3", "program": "dft", "in_general": "The crystal is relaxed with density functional theory in a plane-wave PAW code, using revPBE+D3, with spin. That is revPBE, a GGA functional, with the D3(BJ) correction for dispersion forces. DFT starts from a learned potential's guess (PET-MAD or PET-OMat) where that lies near the starting structure, and from the starting structure too where the guess goes far. A few collinear magnetic orders are tried wherever a moment survives, and the relaxation keeps the starting symmetry unless such an order lowers it. All this is at 0 K, for perfectly ordered crystals, without zero-point energy, spin–orbit coupling or a Hubbard U."}, "values": {"volume_Å3_per_atom": 12.13, "density_g_per_cm3": 4.34, "formation_energy_eV_per_atom": -2.512, "band_gap_eV": 4.86, "least_direct_gap_eV": 4.88, "magnetic_order": "none"}, "structure": {"cell": {"a": 5.021, "c": 13.334}, "sites": [["Ga", "6b", 0, 0, 0], ["F", "18e", 0.3784, 0, 0.25]], "relaxed_in": "revPBE+D3", "starting_structure": "a measured one from the Crystallography Open Database", "before_relaxation": {"space_group": "R-3c", "cell": {"a": 5.012, "c": 12.99}, "sites": [["Ga", "6b", 0, 0, 0], ["F", "18e", 0.3924, 0, 0.25]]}}, "measured": ["Measured at an unlisted temperature: a = 5.012 Å and c = 12.990 Å (Zeitschrift für Kristallographie - New Crystal Structures 216, 18, 2001; COD 8100893). The relaxed volume is 3.0% larger. In the measured cell, the relaxed fractional coordinates put every atom within 0.07 Å of its measured place."], "notes_on_the_results": {"notes": ["Relaxed GaF₃: space group R-3c, 8 atoms in the primitive cell, 12.13 Å³ per atom, 4.34 g/cm³", "Neighbours: Ga has 6 F at 1.93 Å [GaF₆ octahedron]. F has 2 Ga at 1.93 Å (143° apart). The shortest Ga–Ga distance is 3.65 Å.", "Formation energy: −2.512 eV per atom, from α-Ga (space group Cmce) and F₂ molecules.", "Magnetism: no moments survive from a start with parallel spins.", "Band gap (revPBE+D3): 4.86 eV, indirect, from a point near k = (0.13, 0.13, 0) to Γ. The least direct gap is 4.88 eV, at Γ. Here k is in the reciprocal axes of the conventional cell."]}, "run_times": {"this_calculation": ["revPBE+D3 single point, 2 runs (8 atoms): 5 s (432 k-points) and 7 s (100 k-points, spin-polarised) on 4 vCPUs.", "revPBE+D3 relaxation (8 atoms, 100 k-points, 6 steps): 6 s on 4 vCPUs (AMD EPYC).", "revPBE+D3 single point with band energies, 2 runs (8 atoms, 98 k-points): 3 s (bands at 66 k-points) and 4 s (bands at 11 k-points) on 4 vCPUs.", "s-dftd3, D3 dispersion energies at several volumes (8 atoms): 1 s on 4 vCPUs (AMD EPYC).", "Together these used 1.7 vCPU-minutes."]}}